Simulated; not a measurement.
{"step": "MoHO2F* + H* → MoO2F* + H2*", "face": "Mo(110)", "about": "Part of a network of reactions for the thermal atomic layer deposition of Mo on itself. The slab was cut from the crystal at rev-vdW-DF2's lattice (a = 3.149 Å), and is 6.7 Å thick, with its lowest 50% of atoms held. In rev-vdW-DF2's tests of this slab with Cl, CO and an adatom, a finer k-mesh than the energies' moved an energy of adsorption by up to 0.03 eV (1.5%), a wider cell (where the site was the same) by 0.02 eV (0.8%), and more held layers by 0.02 eV (0.9%), where the percentages are of those energies' mean size. ", "method": "Plane-wave PAW DFT in our DFT code. rev-vdW-DF2 made the structures and vibrations, from starts that learned potentials proposed, and r²SCAN+rVV10, optB88-vdW and RPBE are single points on those structures. optB88-vdW is close kin to rev-vdW-DF2, so their agreement shows little, and RPBE has no dispersion, so it binds large fragments too weakly. A star marks what is adsorbed. Each fragment is alone in its cell on a clean face, where a film that grows is crowded and rough. Energies are electronic, with no zero-point energy unless they say so. The slab is Mo64, with its lowest 32 atoms held, in a cell of 1.12 nm² by 22.5 Å, with a dipole correction. Its k-mesh is 2×2 shifted for structures and 3×3 for energies, which are extrapolated from a Gaussian smearing of 0.2 eV. Each energy had a search for lower electronic states. rev-vdW-DF2's also tested for a magnet, and the other methods have spin only where it found one. Wavenumbers are with the slab held still, so by the reduced mass the stretch of a bond to one of its atoms is too low, by up to about half where that atom is much the lighter. Reactants and products are each at their lowest found, and apart, from runs that aren't among those timed here. For a metal complex that any cycle doses, a whole silane, H2, O2, O3 and N2O, that is only among the forms in which it lands from the gas. Atoms count as bonded within 1.22 times the sum of their covalent radii plus 0.1 Å, and hollows of different stacking aren't told apart.", "search": "The learned potential PET-MAD began 36 scans and 80 guesses with the bonds half made, and refined the lowest. Another learned potential climbed from 32 copies of the lowest tops. DFT tried 1 of the lowest paths, and a lower one may exist. Moves between sites and conformers are taken to be faster than the step. One calculator jumped between all these structures, which is the likely cause of any warning on its trajectory's energy.", "known_errors": ["Against 15 barriers of small molecules on Ru, Rh, Ir and NiAl, derived from measurements (three are those of functionals that match molecular beams, one of them RPBE), the mean absolute error was 0.41 eV (46% of the mean size) in rev-vdW-DF2, 0.50 (55%) in r²SCAN+rVV10, 0.35 (39%) in optB88-vdW and 0.16 (18%) in RPBE. On average rev-vdW-DF2 put the 7 from the gas 0.56 eV (77%) too low, the 5 splittings on the surface 0.29 eV (31%) too low and the 3 recombinations 0.28 eV (22%) too high. In rev-vdW-DF2, 29 differences between them of over 0.2 eV (0.87 on average) were 58% off, and 86% had the right sign. So rev-vdW-DF2 missed our pass mark (0.2 eV and 25%, with differences under 50% off and 85% right in sign). RPBE met it. Trends between faces are barely tested. No measured case had a halogen, a precursor or a large ligand, or was on Mo or a silicide.", "In all 26 whole reactions that were checked against tabulated enthalpies (of metal halides, carbonyls and RuO₄), all four methods put the way from the gaseous precursor to the film too far uphill, by a mean 1.6 to 1.9 eV a molecule (47% to 57% of the mean size). Their spread doesn't show this error, and how it's shared among the steps is unknown.", "A random 162 steps were searched again on PET-MAD alone, about three times as hard and from another seed. In rev-vdW-DF2 its top was over 0.1 eV lower (about 14% of a typical barrier) in 24, and that much higher in 11. Only 10 of the lower ones were converged saddles that lead to the products, and those were at most 0.5 eV lower.", "As a test of the program alone, VASP made r²SCAN+rVV10 single points on the same structures for 1099 steps of smaller fragments without spin. Its barriers differed from our DFT code's by a mean 0.004 eV (0.6% of their mean size), and by at most 0.03."], "outcome": "On the lowest proposed path DFT couldn't converge this step's saddle, so the barrier is only an estimate, which may be too high or too low. The top is no stationary point: DFT relaxed it with its reacting coordinates held where PET-MAD's path was highest, and with springs on any other bond within the adsorbate that was about to part. ", "reaction_energy_eV": {"rev-vdW-DF2": 0.8, "r²SCAN+rVV10": 0.92, "optB88-vdW": 0.77, "RPBE": 0.75, "range": "0.17 eV, 21% of their mean size (0.15 eV without RPBE)", "signs": "agree"}, "in_rev-vdW-DF2": {"apart": {"MoHO2F*": "Mo to 4 Mo; H to 2 Mo; O to 3 Mo (×2)", "H*": "H to 3 Mo", "MoO2F*": "Mo to 4 Mo; O to 3 Mo (×2)", "H2*": "H to 1 Mo (×2)"}, "at_the_top": {"bonds_to_the_slab_Å": {"Mo1–Mo(s)": [2.42, 2.55, 3.17, 3.17], "H3–Mo(s)": [1.93], "O4–Mo(s)": [2.11, 2.17, 2.3], "O5–Mo(s)": [2.08, 2.1, 2.15], "H6–Mo(s)": [1.93]}, "own_bonds_Å": {"Mo1–F2": 1.9, "Mo1–O4": 1.98, "Mo1–O5": 2.16, "H3–H6": 0.84}, "bader_charge_e": -1.92, "bader_charges_e": {"Mo1": 1.18, "F2": -0.63, "H3": -0.12, "O4": -1.12, "O5": -1.11, "H6": -0.11}, "work_function_eV": {"clean": 4.84, "with_it": 5.05}, "d_band_centre_of_the_bonded_atoms_when_clean_eV": -0.21, "largest_move_of_a_slab_atom_Å": 0.17, "wavenumbers_cm-1": "734i 36 96 134 162 191 212 251 279 316 340 367 444 499 610 828 1096 2835"}}, "run_times": ["a search for a fragment's poses with the learned potential PET-MAD (69 atoms): 476 s on 16 vCPUs (Intel Xeon).", "a search for a step's saddles with the learned potential PET-MAD (70 atoms): 1,999 s on 16 vCPUs (AMD EPYC).", "rev-vdW-DF2 search for a saddle and its ends in our DFT code, with the learned potential PET-MAD choosing the steps (70 atoms): 3,199 s on 16 vCPUs (AMD EPYC).", "rev-vdW-DF2 relaxation of a slab in our DFT code (64 atoms): 29 s on 16 vCPUs (AMD EPYC).", "rev-vdW-DF2 single point on a slab in our DFT code, with a search for lower electronic states, 3 runs (64 to 70 atoms): 19 to 283 s each on 16 vCPUs (AMD EPYC).", "r²SCAN+rVV10 single point on a slab in our DFT code, with a search for lower electronic states, 2 runs (64 to 70 atoms): 123 to 199 s each on 16 vCPUs (AMD EPYC, Intel Xeon).", "optB88-vdW single point on a slab in our DFT code, with a search for lower electronic states, 2 runs (64 to 70 atoms): 37 to 139 s each on 16 vCPUs (AMD EPYC, Intel Xeon).", "RPBE single point on a slab in our DFT code, with a search for lower electronic states, 2 runs (64 to 70 atoms): 32 s each on 16 vCPUs (AMD EPYC).", "searches for saddles and their ends with a learned potential, and not DFT (70 atoms): 17 s on one shared H100.", "rev-vdW-DF2 force constants of an adsorbate by finite differences in our DFT code (70 atoms): 584 s on 16 vCPUs (AMD EPYC)."]}